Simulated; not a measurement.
{"formula": "V4Mo5Cr", "space_group": "P4/mmm", "property": "orbital make-up of the electronic states", "method": {"name": "r²SCAN, with Löwdin's projections of the states", "program": "our DFT code", "known_error": "In our tests on 61 crystals, our DFT code and VASP agreed within 0.05 eV on a centre and 1 point on a share nine times in ten, but another choice of orbitals often changes a share by 10 to 60% of itself, and typically moves a centre by 0.1 eV, or by 0.3 for an early metal's d and 0.7 for a metal's p."}, "notes": ["Our DFT code projects the states on free atoms' orbitals, made orthogonal by Löwdin's method, and our own script averages over energy, so counts and shares are approximate.", "A shell's centre is the mean energy of the middle 80% of its filled states, over all its element's atoms, and its marks are the means around their 10% and 90% points. Its count includes its share of the bonds, so a formally empty shell has one too.", "Energies are from the Fermi level, and states are counted down to −17 eV. A shell may have gaps between its marks, so its centre is a mean and needn't be a level. Weight in a distant band can pull a mark far out, and the centre too.", "Densities of states are of both spins, and are converged to about 5%, except beside narrow peaks and in dips. Those at the Fermi level are averaged over about 0.1 eV, so beside a steep edge they take in its tail.", "The rest of the states lies in shells that aren't named, such as most elements' outer s, or in no orbital, as between the atoms. Most metals' empty p shells aren't projected on, so their neighbours' counts and shares take in part of that weight.", "The remaining notes are on the crystal's structure and ground state.", "r²SCAN puts the magnetic metals Cr, Fe and Co too low in energy beside many of their compounds, so one that has been made can seem unstable, most of all where that element is among its competing phases."], "structure": {"cell": {"a": 3.045, "c": 15.248}, "sites": [["V", "2g", 0, 0, 0.1005], ["V", "2g", 0, 0, 0.3012], ["Mo", "1c", 0.5, 0.5, 0], ["Mo", "2h", 0.5, 0.5, 0.2017], ["Mo", "2h", 0.5, 0.5, 0.4029], ["Cr", "1b", 0, 0, 0.5]], "relaxed_in": "r²SCAN", "starting_structure": "a calculated one from the Alexandria database"}, "values": {"filled_shells": {"V 3d": {"electrons_per_atom": 3.9, "centre_eV": -1.7, "lower_mark_eV": -3.6, "upper_mark_eV": -0.4}, "Mo 4d": {"electrons_per_atom": 5.3, "centre_eV": -2.32, "lower_mark_eV": -4.0, "upper_mark_eV": -0.7}, "Cr 3d": {"electrons_per_atom": 5.1, "centre_eV": -2.03, "lower_mark_eV": -3.9, "upper_mark_eV": -0.7}}, "states_at_the_fermi_level_per_eV_per_atom": 0.55, "mean_states_per_eV_per_atom_in_ranges_from_the_fermi_level": {"−1.5 to 0 eV": 1.29, "−0.3 to 0 eV": 0.67, "0 to 0.3 eV": 0.53, "0 to 1.5 eV": 0.73}, "shares_at_the_fermi_level_percent": {"V 3d": 38, "Mo 4d": 33, "Cr 3d": 8, "the rest": 20}, "states_at_the_fermi_level_per_eV_per_atom_of_its_element": {"V 3d": 0.52, "Mo 4d": 0.37, "Cr 3d": 0.45}}, "ground_state": {"method": "r²SCAN", "program": "our DFT code", "energy_above_hull_meV_per_atom": 44, "magnetic_order": "none"}, "notes_on_the_results": {"notes": ["Within 1.5 eV of the Fermi level the density of states, per eV and atom and averaged over about 0.1 eV, is highest (1.68) at −0.80 eV. Within 1.5 eV of the Fermi level it is lowest (0.43) at +0.35 eV."]}, "run_times": {"this_property": ["Our DFT code, r²SCAN single point with density of states (10 atoms, 432 k-points, 2,420-point k-mesh for the density of states): 21 s on 16 vCPUs (AMD EPYC)."]}}